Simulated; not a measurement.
{"formula": "Ca3MgBr6Cl2", "space_group": "C2/m", "property": "relaxed structure and formation energy", "method": {"name": "r²SCAN+rVV10", "program": "dft"}, "notes": ["A learned potential took the relaxation's first steps, and DFT finished it. No distortion of lower symmetry was looked for, except any that an order of spins or orbitals brings, so the crystal may be unstable against one.", "The hull is built from a list of measured and predicted phases of these elements, in the same method. Most of those were relaxed by a learned potential and then loosely by DFT, which in a few left the potential's cell as it was.", "A label such as Ca1 counts that element's sites, in the structure's order.", "The formation energy is relative to fcc Ca, hcp Mg, solid Br₂ and Cl₂ molecules.", "Our list of phases has no other structure of this formula, so none was compared.", "The gap of a halide in r²SCAN+rVV10 is typically 25 to 35% too narrow, by our tests."], "values": {"formation_energy_eV_per_atom": -2.254, "energy_above_hull_meV_per_atom": 27, "cohesive_energy_eV_per_atom": 3.92, "band_gap_eV": 4.76, "gap_is_direct": true, "least_direct_gap_eV": 4.76, "density_g_per_cm3": 3.28, "volume_Å3_per_atom": 29.29, "magnetic_order": "none", "dimensions_of_bonding": 3, "is_polar": false, "nearest_neighbours_Å": {"Mg–Br": 2.66, "Ca–Cl": 2.75}, "neighbours": {"Ca1": "2 Cl at 2.75 Å and 4 Br at 2.91 Å [CaCl₂Br₄ octahedron, angles 87 to 93°]", "Ca2": "2 Cl at 2.75 Å and 4 Br (2 at 2.85 and 2 at 2.87 Å) [CaCl₂Br₄ octahedron, angles 83 to 97°]", "Mg": "6 Br (2 at 2.66 and 4 at 2.70 Å) [MgBr₆ octahedron]", "Br1": "1 Mg at 2.66 Å and 2 Ca at 2.85 Å", "Br2": "1 Mg at 2.70 Å and 2 Ca at 2.87 and 2.91 Å", "Cl": "3 Ca at 2.75 Å"}, "lowest_mixture_of_other_formulas": [{"formula": "CaBr2", "space_group": "R-3m", "share_of_atoms": 0.75, "formation_energy_eV_per_atom": -2.298, "structure_is_from": "Alexandria"}, {"formula": "MgCl2", "space_group": "R-3m", "share_of_atoms": 0.25, "formation_energy_eV_per_atom": -2.229, "structure_is_from": "the Materials Project"}], "energy_above_that_mixture_meV_per_atom": 27}, "structure": {"cell": {"a": 13.918, "b": 8.107, "c": 6.24, "beta": 93.31}, "sites": [["Ca", "2a", 0, 0, 0], ["Ca", "4f", 0.25, 0.25, 0.5], ["Mg", "2d", 0, 0.5, 0.5], ["Br", "4i", 0.3496, 0, 0.7446], ["Br", "8j", 0.0833, 0.2612, 0.7497], ["Cl", "4i", 0.1679, 0, 0.2554]], "relaxed_in": "r²SCAN+rVV10", "before_relaxation": {"source": "a calculated one from the Alexandria database", "space_group": "C2/m", "cell": {"a": 14.127, "b": 8.216, "c": 6.405, "beta": 93.61}, "sites": [["Ca", "2a", 0, 0, 0], ["Ca", "4f", 0.25, 0.25, 0.5], ["Mg", "2d", 0, 0.5, 0.5], ["Br", "4i", 0.3507, 0, 0.7359], ["Br", "8j", 0.0838, 0.2607, 0.7477], ["Cl", "4i", 0.166, 0, 0.2607]]}}, "notes_on_the_results": {"notes": ["Through its 4 Br and 2 Cl, Ca1 shares corners with 8 Ca (Ca–Cl/Br–Ca 129°) and 4 Mg. Through its 4 Br and 2 Cl, Ca2 shares edges with 2 Ca and 2 Mg, and corners with 4 Ca (Ca–Cl/Br–Ca 129°). Through its 6 Br, Mg shares edges with 4 Ca, and corners with 4 Ca.", "The CaBr₂ in the mixture lies 7 meV per atom below a measured form, which is in space group Pnnm (COD 4031227).", "No moments survive from a start with parallel spins.", "The band gap is direct, at Γ."], "on_the_method": {"known_error": "On compounds with a large volume per atom in our tests, it missed measured formation enthalpies by 0.06 eV per atom and volumes by 1.7% on average. Its competing phases and elements may have used any of our builds. Put on one zero, their energies agreed within 0.13 meV per atom in nine of ten, but about one magnetic run in fifty ended in another state."}}, "run_times": {"relaxation_and_ground_state": ["The learned potential PET-MAD, first guess at the structure, which DFT may not use (12 atoms): 12 s on 4 vCPUs (Intel Xeon).", "r²SCAN+rVV10 single point (12 atoms, 30 k-points, spin-polarised): 14 s on 4 vCPUs (Intel Xeon).", "r²SCAN+rVV10 single point (12 atoms, 120 k-points): 6 s on 16 vCPUs (Intel Xeon).", "r²SCAN+rVV10 relaxation (12 atoms, 30 k-points, 5 steps): 7 s on 16 vCPUs (Intel Xeon).", "r²SCAN+rVV10 single point with band energies (12 atoms, 30 k-points, bands at 76 k-points): 11 s on 16 vCPUs (Intel Xeon).", "r²SCAN+rVV10 single point with band energies (12 atoms, 30 k-points, bands at 5 k-points): 11 s on 4 vCPUs (Intel Xeon).", "Together these used 8.9 vCPU-minutes."]}}